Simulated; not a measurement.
{"formula": "NiPt5Ag2", "space_group": "I4/mmm", "property": "orbital make-up of the electronic states", "method": {"name": "r²SCAN, with Löwdin's projections of the states", "program": "our DFT code", "known_error": "In our tests on 61 crystals, our DFT code and VASP agreed within 0.05 eV on a centre and 1 point on a share nine times in ten, but another choice of orbitals often changes a share by 10 to 60% of itself, and typically moves a centre by 0.1 eV, or by 0.3 for an early metal's d and 0.7 for a metal's p."}, "notes": ["Our DFT code projects the states on free atoms' orbitals, made orthogonal by Löwdin's method, and our own script averages over energy, so counts and shares are approximate.", "A shell's centre is the mean energy of the middle 80% of its filled states, over all its element's atoms, and its marks are the means around their 10% and 90% points. Its count includes its share of the bonds, so a formally empty shell has one too.", "Energies are from the Fermi level, and states are counted down to −12 eV. A shell may have gaps between its marks, so its centre is a mean and needn't be a level. Weight in a distant band can pull a mark far out, and the centre too.", "Densities of states are of both spins, and are converged to about 5%, except beside narrow peaks and in dips. Those at the Fermi level are averaged over about 0.1 eV, so beside a steep edge they take in its tail.", "The rest of the states lies in shells that aren't named, such as most elements' outer s, or in no orbital, as between the atoms. Most metals' empty p shells aren't projected on, so their neighbours' counts and shares take in part of that weight.", "These states are calculated without spin–orbit coupling, which would split Pt 5d.", "The remaining notes are on the crystal's structure and ground state.", "r²SCAN can give a metal moments that are too large, or that the real one lacks, and can choose the wrong order."], "values": {"filled_shells": {"Ni 3d": {"electrons_per_atom": 8.7, "centre_eV": -2.16, "lower_mark_eV": -4.4, "upper_mark_eV": -0.5}, "Pt 5d": {"electrons_per_atom": 9.0, "centre_eV": -3.24, "lower_mark_eV": -5.9, "upper_mark_eV": -0.8}, "Ag 4d": {"electrons_per_atom": 9.8, "centre_eV": -4.42, "lower_mark_eV": -6.0, "upper_mark_eV": -2.4}}, "states_at_the_fermi_level_per_eV_per_atom": 0.81, "mean_states_per_eV_per_atom_in_ranges_from_the_fermi_level": {"−1.5 to 0 eV": 1.24, "−0.3 to 0 eV": 0.91, "0 to 0.3 eV": 0.85, "0 to 1.5 eV": 0.48}, "shares_at_the_fermi_level_percent": {"Pt 5d": 69, "Ni 3d": 17, "Ag 4d": 3, "the rest": 10}, "states_at_the_fermi_level_per_eV_per_atom_of_its_element": {"Ni 3d": 1.13, "Pt 5d": 0.9, "Ag 4d": 0.097}}, "structure": {"cell": {"a": 3.901, "c": 16.03}, "sites": [["Ni", "2a", 0, 0, 0], ["Pt", "2b", 0, 0, 0.5], ["Pt", "8g", 0, 0.5, 0.1164], ["Ag", "4e", 0, 0, 0.2502]], "relaxed_in": "r²SCAN", "starting_structure": "a calculated one from the Alexandria database"}, "ground_state": {"method": "r²SCAN", "program": "our DFT code", "energy_above_hull_meV_per_atom": 57, "magnetic_order": "ferromagnetic"}, "notes_on_the_results": {"notes": ["Within 1.5 eV of the Fermi level the density of states, per eV and atom and averaged over about 0.1 eV, is highest (1.72) at −1.15 eV. Within 1.5 eV of the Fermi level it is lowest (0.23) at the upper end of that range."]}, "run_times": {"this_property": ["Our DFT code, r²SCAN single point with density of states (8 atoms, 9×9×9 k-mesh, 17×17×17 k-mesh for the density of states, spin-polarised): 63 s on 16 vCPUs (AMD EPYC)."]}}